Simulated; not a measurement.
{"formula": "Pd8In2Se", "space_group": "P4/mmm", "property": "electric field gradients and quadrupole couplings", "method": {"name": "r²SCAN", "program": "dft", "known_error": "In our tests on 74 crystals, 83 quadrupole couplings of various elements lay typically 10% from the measured ones, and within 25% four times in five, though small ones can be far off."}, "notes": ["The gradients are for atoms at rest. Vzz is the tensor's principal value of largest size. A coupling is the size of eQVzz/h, for the isotope's tabulated quadrupole moment Q (Stone, IAEA, INDC(NDS)-0833, 2021). A site's number counts its element's sites in the structure's order.", "Spin–orbit coupling is left out, which can move the gradients at and beside In. In our tests it moved some heavy elements' by next to nothing, and Bi's in Bi₂Se₃ by over half."], "caution": "Some of these results are doubtful; see the notes after them.", "values": {"sites": {"Pd1": {"Vzz_1e21_V_per_m2": null}, "Pd2": {"Vzz_1e21_V_per_m2": null}, "Pd3": {"Vzz_1e21_V_per_m2": null}, "In": {"Vzz_1e21_V_per_m2": -0.81, "asymmetry": 0.0, "Vzz_axis": "along c", "isotope": "115In", "quadrupole_coupling_size_MHz": 15.1, "highest_NQR_line_MHz": 2.51}, "Se": {"Vzz_1e21_V_per_m2": 0.76, "asymmetry": 0.0}}}, "structure": {"cell": {"a": 4.031, "c": 11.032}, "sites": [["Pd", "2e", 0, 0.5, 0.5], ["Pd", "2g", 0, 0, 0.3204], ["Pd", "4i", 0, 0.5, 0.1414], ["In", "2h", 0.5, 0.5, 0.3232], ["Se", "1a", 0, 0, 0]], "relaxed_in": "r²SCAN", "starting_structure": "a calculated one from the Materials Project"}, "ground_state": {"method": "r²SCAN", "program": "dft", "energy_above_hull_meV_per_atom": 0, "magnetic_order": "none"}, "notes_on_the_results": {"notes": ["In 10²¹ V/m², Vzz comes out as −6.77 (asymmetry 0.04) at Pd1, −4.67 (asymmetry 0.00) at Pd2 and +2.77 (asymmetry 0.42) at Pd3. That isn't given as a value, since it's what is left of large parts that cancel, on which our codes have disagreed.", "At In, a coarser mesh of k-points changes the gradient by 6%.", "By Löwdin's projections, In's p orbital along the axis of Vzz holds 0.70 electrons, and the two across it 0.67 each on average. These counts move charge from anions to cations, so they compare only between sites with like neighbours, and to about 0.03 electron. In our tests an imbalance of under 0.2 electron followed the gradient poorly.", "At Se, a coarser mesh of k-points may change the gradient by up to a quarter, or by 0.04 × 10²¹ V/m² where it is small."]}, "run_times": {"this_property": ["r²SCAN single point with electric field gradients (11 atoms, 968 k-points): 11 s on 16 vCPUs (AMD EPYC).", "r²SCAN single point with electric field gradients (11 atoms, 486 k-points): 19 s on 4 vCPUs (AMD EPYC).", "r²SCAN single point (11 atoms, 486 k-points): 27 s on 4 vCPUs (AMD EPYC).", "Together these used 6.0 vCPU-minutes."]}}